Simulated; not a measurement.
{"formula": "MgRh2O4", "space_group": "Fd-3m", "property": "orbital make-up of the electronic states", "method": {"name": "r²SCAN, with Löwdin's projections of the states", "program": "our DFT code", "known_error": "In our tests on 61 crystals, our DFT code and VASP agreed within 0.05 eV on a centre and 1 point on a share nine times in ten, but another choice of orbitals often changes a share by 10 to 60% of itself, and typically moves a centre by 0.1 eV, or by 0.3 for an early metal's d and 0.7 for a metal's p."}, "notes": ["Our DFT code projects the states on free atoms' orbitals, made orthogonal by Löwdin's method, and our own script averages over energy, so counts and shares are approximate.", "A shell's centre is the mean energy of the middle 80% of its filled states, over all its element's atoms, and its marks are the means around their 10% and 90% points. Its count includes its share of the bonds, so a formally empty shell has one too.", "What a shell has below the lowest energy that is counted, as in the 2s bands of N, O and F, is left out, so its count can be short.", "Energies are from the valence-band top, and states are counted down to −12 eV. A shell may have gaps between its marks, so its centre is a mean and needn't be a level. Weight in a distant band can pull a mark far out, and the centre too.", "The shares of the highest filled and the lowest empty state are means over any states that are degenerate with them. Those within 0.3 eV can differ, since a flatter band nearby can outweigh that state.", "The rest of the states lies in shells that aren't named, such as most elements' outer s, or in no orbital, as between the atoms. Most metals' empty p shells aren't projected on, so their neighbours' counts and shares take in part of that weight.", "The remaining notes are on the crystal's structure and ground state.", "In our tests on compounds of Rh, Ir, Pd, Pt or Au with oxygen or a halogen, the gap in r²SCAN was typically 30 to 50% narrower than HSE06's, which may itself be too wide."], "structure": {"origin_choice": 2, "cell": {"a": 8.548}, "sites": [["Mg", "8a", 0.125, 0.125, 0.125], ["Rh", "16d", 0.5, 0.5, 0.5], ["O", "32e", 0.26, 0.26, 0.26]], "relaxed_in": "r²SCAN", "starting_structure": "a measured one from the Crystallography Open Database"}, "values": {"filled_shells": {"Rh 4d": {"electrons_per_atom": 7.3, "centre_eV": -2.25, "lower_mark_eV": -6.2, "upper_mark_eV": -0.2}, "O 2p": {"electrons_per_atom": 5.0, "centre_eV": -4.7, "lower_mark_eV": -6.5, "upper_mark_eV": -1.6}}, "shares_within_0.3_eV_of_the_valence_band_top_percent": {"Rh 4d": 74, "O 2p": 24, "the rest": 2}, "shares_within_0.3_eV_of_the_conduction_band_bottom_percent": {"Rh 4d": 59, "O 2p": 18, "the rest": 23}, "shares_of_the_highest_filled_state_percent": {"Rh 4d": 65, "O 2p": 34, "the rest": 1}, "shares_of_the_lowest_empty_state_percent": {"Rh 4d": 60, "O 2p": 14, "the rest": 26}}, "ground_state": {"method": "r²SCAN", "program": "our DFT code", "energy_above_hull_meV_per_atom": 0, "magnetic_order": "none"}, "run_times": {"this_property": ["Our DFT code, r²SCAN single point with density of states (14 atoms, 5×5×5 k-mesh, 11×11×11 k-mesh for the density of states): 6 s on 16 vCPUs (AMD EPYC)."]}}